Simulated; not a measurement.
{"formula": "LiPaNpO6", "space_group": "P-31c", "property": "Bader charges", "method": {"name": "r²SCAN, with Bader's analysis of the density", "program": "our DFT code", "known_error": "In our tests on over 100 crystals, our DFT code's and VASP's mean charges of an element differed by 0.01 e in the median, and by about 0.3 e at most, in perchlorates, where our DFT code's match a calculation with all the electrons."}, "notes": ["A Bader charge is not an oxidation state: in a salt it's usually smaller, and in an alloy it also counts how the atoms share the space.", "Our own script averages the atoms' charges, and gives any maximum of the density on a bond between two like atoms of a non-metal or metalloid to those atoms.", "The values leave out spin–orbit coupling.", "The remaining notes are on the crystal's structure and ground state.", "Few compounds of Pa have been made, so a missing competing phase is likelier than usual.", "A partly filled 5f shell has several states in r²SCAN, and a calculation can end in one that is up to 0.1 eV per atom above the lowest, with another gap and another ranking of the magnetic orders.", "The ground state's moments on neptunium are the spins alone, without the orbital moments that spin–orbit coupling brings. The real moments on neptunium, and their order, may be quite different, or they may vanish.", "r²SCAN puts the filled 5f levels of neptunium too high and the empty ones too low, so the real gap may be much wider than r²SCAN's, as it was by 1.5 to 2 eV in our tests of three dioxides.", "With spin–orbit coupling a gap in r²SCAN is usually too narrow, so it needn't be nearer the real one than the gap without.", "r²SCAN can choose the wrong magnetic order, or give one to a crystal that really has none."], "caution": "The crystal's structure or ground state is in some doubt; see the notes after the results.", "values": {"mean_charges_e": {"Li": 0.91, "Pa": 3.04, "Np": 2.83, "O": -1.13}, "mean_basin_volumes_Å3": {"Li": 3.1, "Pa": 15.9, "Np": 13.8, "O": 14.2}}, "structure": {"cell": {"a": 5.276, "c": 9.813}, "sites": [["Li", "2c", "1/3", "2/3", 0.25], ["Pa", "2b", 0, 0, 0], ["Np", "2d", "2/3", "1/3", 0.25], ["O", "12i", 0.013, 0.3419, 0.6317]], "relaxed_in": "r²SCAN", "starting_structure": "a calculated one from the Alexandria database"}, "ground_state": {"method": "r²SCAN", "program": "our DFT code", "energy_above_hull_meV_per_atom": 43, "magnetic_order": "antiferromagnetic", "kind_of_order_is_decided_in_this_method": false}, "notes_on_the_results": {"notes": ["The remaining notes are on the crystal's structure and ground state.", "The magnetic order is undecided, since the lowest states are too close to rank with confidence."]}, "run_times": {"this_property": ["Our DFT code, r²SCAN single point with Bader charges (18 atoms, 196 k-points, spin-polarised): 55 s on 16 vCPUs (Intel Xeon)."]}}